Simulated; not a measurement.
{"film": "amorphous Ga–Zn oxide (Ga:Zn = 1:2)", "defect": "one H in an oxygen vacancy", "method": "Plane-wave PAW DFT in VASP 6.6.1, with the potentials In_d, Ga_d_GW, Zn, O and H, at 450 eV, in a periodic amorphous cell of about 72 metal atoms, made self-consistent at the one k-point (¼, ¼, ¼). Each run begins with a rough one in PBEsol, which in a charged cell gives a BRMIX warning, as it starts from neutral atoms. Every run is a single point at a structure that r²SCAN relaxed in our DFT code, in a cell that a learned potential had quenched. A defect's structure is a minimum from a search about one site. It needn't be the lowest there, nor its charge the stable one. The cell has one defect for about 100 O, and a uniform background cancels any charge. Its O are matched to the perfect film's by the least movement, which also names any vacant site, and a distance from the defect is from the nearest of that site and its H. r²SCAN and LAK are meta-GGAs, and HSE06 is a screened hybrid. A shift is a core electron's binding energy, as XPS sees it, less its element's mean in the perfect cell. An initial-state shift has no hole, and is that of the depth of r²SCAN's 1s level, for the metals too. A shift with the hole comes from the cost in total energy of taking an electron from one atom's O 1s, In 3d, Ga 2p or Zn 2p shell and out of the cell, while the valence electrons relax, without spin, and the atoms and the other core electrons are held. That cost less the 1s level's depth is set against its mean over eight O, or two atoms of that metal, drawn at random from the perfect cell, and the difference is added to the initial-state shift. A defect's cell is aligned with the perfect one on the levels of the half of the atoms that lie furthest from the defect. The atoms described are any hydroxyl's O, the nearest metal to any H on metal and, where electrons are trapped, the nearby metal or pair of metals whose spheres gain most s electrons in r²SCAN. Beside an H, those must also match the metals that hold the electrons in our DFT code. If that leaves no O or no metal, the most changed one is added, which is that within 4 Å whose 1s level the defect moves most, up or down. In, Ga and Zn count as bonded to O within 2.65, 2.35 and 2.5 Å, and to H within 2.45, 2.2 and 2.25, and H to O within 1.3.", "film's_making": "The film is modelled by 7 cubic, periodic and stoichiometric cells of 156 atoms, with no surface and no hydrogen of their own. A learned potential cooled each from a melt, at 30 K/ps from 1,900 to 700 K, at no pressure. Most compositions were cooled more slowly, but those like this one then tend to crystallise. 1 more of this film's cells was dropped for beginning to crystallise. r²SCAN relaxed the cells to zero pressure, though a cube keeps a shear stress of about 1 GPa, and aged them: it put a vacancy (neutral, and +2) or a proton at each O, or a hydride beside each metal atom, relaxed, undid that and relaxed again, and kept any form that was over 0.04 eV lower with no O–O or metal–metal bond. A wider search can still find lower ones. A sputtered or ALD film isn't made so, and its structure may differ.", "known_errors": "An initial-state shift can have the wrong sign beside a defect: in our first 450 or so defects, r²SCAN's hole added 0.4 to 1.0 eV at a hydroxyl, and took 0.3 to 1.0 eV from a metal with trapped electrons, 0.2 ± 0.1 from a hydride's metal and 0.1 ± 0.2 from an O beside a vacancy. Beside a charged defect that was alone, with no free carriers, the shifts would be roughly 0.2 eV higher for each positive charge and lower for each negative one, which can be 100% of them, and that isn't added. The few drawn atoms leave the zero of the shifts with a hole unsure by about 0.04 eV, or 8% of a shift of 0.5 eV. In five defects' cells, a cutoff of 600 eV or four k-points moved r²SCAN's shifts by at most 0.01 eV, or 2% of their mean size. Between gases, such shifts were within about 5% of those of PySCF with all electrons, though each metal had only two or three gases. No larger cell was tried, and no second code has repeated a film.", "lab_check": "Against hydroxyls' measured O 1s shifts in eight crystalline hydroxides and oxyhydroxides, r²SCAN's were 14% (0.16 eV) off on average, mostly too small, which passes our bar of 25%. LAK's and HSE06's were 12% off. In amorphous InGaZnO₄, ZnGa₂O₄ and ZnAl₂O₄, seven separations of O 1s from a metal's line, less the same in that metal's own oxide, were 92% (0.23 eV) off in r²SCAN, which misses that bar, though the sources themselves scatter by 0.1 to 0.3 eV. The shifts of metal–metal bonds in GaSe and InSe had the right sign and were 33% too small, but are too few for a test. No shift at a vacancy or a hydride was checked.", "series": "XPS shifts: single H atoms in oxygen vacancies in amorphous Ga–Zn oxide (Ga:Zn = 1:2)", "cell": {"name": "cell 1, site 123, from a later search", "atoms_with_no_defect": "Ga24 Zn48 O84", "side_Å": 12.56, "film's_density_g/cm³": 5.14}, "charge": "−1", "hydrogen_is": "H on metal", "metals_about_the_vacant_site_in_the_perfect_film": "GaZn3", "atoms_within_4_Å_of_the_defect_or_described_below,_by_their_numbers_in_this_cell,_xyz_in_Å": "the vacant site: 0.71 -1.62 0.33; H 155: 0.00 0.00 0.00; Zn 33: -0.25 -1.70 -0.57; Ga 15: 1.13 -3.07 1.10; Zn 59: -0.04 -0.44 1.69; Zn 66: 2.53 -0.64 0.75; Zn 65: -0.75 2.04 1.11; O 116: 2.96 -2.33 1.51; O 94: 0.63 -1.69 -2.31; O 93: -0.74 -2.00 2.54; O 128: -1.76 0.58 1.93; O 133: -2.27 -1.67 -0.18; O 86: 1.67 0.47 2.26; Zn 42: 1.77 -0.21 -2.37; O 115: 2.86 0.33 -0.79; O 80: 0.71 2.96 0.32; O 84: 1.83 -4.53 0.03; Zn 46: 2.25 2.17 -0.46; O 152: 1.23 1.65 -2.59; Zn 67: -3.23 0.00 0.77; Zn 30: -2.32 -2.75 1.50; O 150: -2.36 2.51 0.08; O 131: 1.14 -4.17 2.73; Zn 51: -2.81 1.89 -1.61; O 88: -2.00 1.15 -3.12; Ga 9: -0.40 1.95 -3.34; O 77: -0.85 -4.75 -1.39; Ga 23: 0.94 -5.16 -1.41", "about_this_form": ["In r²SCAN this form's highest filled level lies over the conduction edge or within 0.3 eV of it, so in a larger cell the band may take its electrons.", "Its H is bonded as at charge +1, and metals nearby trap the two further electrons. Except in Ga-rich films with no In, such forms nearly always lie over their site's form at +1 in HSE06, even with the Fermi level at the conduction edge."], "atoms": [{"line": "O 1s of atom 93", "is": "the most changed O within 4 Å", "neighbours_(and_how_many_O_each_metal_has)": "Ga at 1.83 Å (4 O), Zn at 1.92 Å (3 O), Zn at 2.03 Å (4 O)", "from_the_defect_Å": 2.67, "in_the_perfect_film": "Ga at 1.86 Å (4 O), Zn at 1.95 Å (4 O), Ga at 2.12 Å (5 O), Zn at 2.15 Å (4 O)", "moved_from_there_Å": 0.29, "initial-state_shift_in_r²SCAN_eV": -0.73, "of_which_the_change_from_the_perfect_film_eV": -0.58, "shift_with_the_hole_eV": {"r²SCAN": -0.9, "LAK": -0.94, "HSE06": -0.96}}, {"line": "Zn 2p of atom 59", "is": "the nearest metal to an H on metal", "neighbours": "O at 1.92, 2.01 and 2.02 Å; H at 1.74 Å; nearest metal Zn at 2.60 Å", "from_the_defect_Å": 1.74, "in_the_perfect_film": "O at 1.93, 1.93, 1.95 and 2.01 Å; nearest metal Zn at 2.75 Å", "moved_from_there_Å": 0.17, "initial-state_shift_in_r²SCAN_eV": 0.48, "of_which_the_change_from_the_perfect_film_eV": 0.52, "shift_with_the_hole_eV": {"r²SCAN": -0.14, "LAK": -0.21, "HSE06": -0.22}}, {"line": "Ga 2p of atom 15", "is": "a metal with a share of the trapped electrons", "neighbours": "O at 1.93, 1.96 and 2.01 Å; nearest metal Zn at 2.57 Å", "from_the_defect_Å": 1.7, "in_the_perfect_film": "O at 1.89, 1.90, 1.91, 1.96 and 2.12 Å; nearest metal Zn at 2.83 Å", "moved_from_there_Å": 0.4, "s_electrons_gained_in_r²SCAN": 0.19, "initial-state_shift_in_r²SCAN_eV": -0.18, "of_which_the_change_from_the_perfect_film_eV": -0.33, "shift_with_the_hole_eV": {"r²SCAN": -0.67, "LAK": -0.65, "HSE06": -0.72}}], "other_atoms_within_4_Å": {"columns": "the atom (and its neighbours), its distance from the defect in Å, its initial-state shift in r²SCAN, and the change in that from the perfect film, in eV", "rows": ["Zn 33 (2 O and 1 H, was 4 O) 1.32 0.59 0.36", "Zn 66 (3 O, was 4 O) 2.11 0.81 0.55", "Zn 65 (4 O) 2.44 -0.13 -0.09", "O 116 (GaZn3) 2.64 0.21 0.03", "O 94 (Zn3) 2.64 -0.64 -0.11", "O 128 (Zn4) 2.68 -0.36 -0.49", "O 133 (Zn4) 2.83 -0.31 -0.24", "O 86 (Zn4) 2.85 -0.20 0.15", "Zn 42 (4 O) 2.96 -0.27 -0.02", "O 115 (Zn4) 2.98 -0.10 0.07", "O 80 (Zn3) 3.06 -0.64 0.00", "O 84 (Ga2Zn) 3.12 -0.04 -0.13", "Zn 46 (5 O) 3.16 -0.43 0.10", "O 152 (GaZn3) 3.31 -0.15 0.11", "Zn 67 (4 O) 3.32 0.05 -0.09", "Zn 30 (4 O) 3.43 -0.54 -0.40", "O 150 (GaZn2) 3.44 -0.31 -0.14", "O 131 (Ga2Zn2) 3.53 -0.05 -0.07", "Zn 51 (4 O, was 5 O) 3.76 -0.03 -0.03", "O 88 (GaZn2) 3.88 -0.17 0.01", "Ga 9 (4 O) 3.89 -0.01 0.03", "O 77 (Ga2Zn, was Ga2Zn2) 3.90 0.30 -0.34", "Ga 23 (4 O) 3.95 0.12 -0.28"]}, "initial-state_shifts_in_r²SCAN_of_the_cell's_83_O": {"mean_change_from_the_perfect_film_of_the_14_within_4_Å_eV": -0.12, "greatest_eV": {"here": 1.07, "at_the_same_sites_in_the_perfect_film": 1.04}, "number_over_+0.8_eV": {"here": 2, "at_the_same_sites_in_the_perfect_film": 3}}, "rough_addition_to_the_shifts_beside_the_defect_if_it_were_alone,_with_no_background_or_free_carriers,_as_a_point_charge_in_the_film's_calculated_static_permittivity_eV": -0.25, "mean_seconds_for_one_hole_on_16_vCPUs,_with_the_last_two_starting_from_r²SCAN's_orbitals": {"the start in PBEsol": 244, "r²SCAN": 288, "LAK": 292, "HSE06": 2344}, "run_times": ["r²SCAN ground state, with core levels and field gradients, in VASP, 2 runs (156 atoms): 323 to 458 s each on 16 vCPUs (AMD EPYC, Intel Xeon).", "single points with a core hole in r²SCAN, then LAK, then HSE06, in VASP, 3 runs (156 atoms): 2,449 to 3,930 s each on 16 vCPUs (Intel Xeon).", "LAK ground state, with core levels and field gradients, in VASP (156 atoms): 543 s on 16 vCPUs (Intel Xeon).", "HSE06 ground state, with core levels and field gradients, in VASP (156 atoms): 2,721 s on 16 vCPUs (AMD EPYC)."]}